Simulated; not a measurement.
{"series": "A free film of tetragonal (P4₂/nmc) HfO2 with (101) faces, 8 layers of cations thick, bare", "what_changes": "the strain", "about": "These values are gathered from the members' own records, and the series may have further members that aren't given here. A pair of members is compared in the methods that have both. The methods disagree on it if two put it in opposite orders, each by more than any stated margin, and it's otherwise too close to tell if one is within that margin. Signs are counted likewise. A percentage is null where the mean size is within the margin. Agreement between methods doesn't show that they're right.", "quantities": [{"quantity": "the film's energy over the compound's usual crystal, in meV per cation", "methods_and_checks": ["Single points, in VASP unless another code is named, on r²SCAN+rVV10 structures that the learned potential PET-MAD searched, at 0 K with static nuclei. One-shot HSE06 is HSE06's energy and levels on r²SCAN+rVV10's orbitals, without self-consistency. r²SCAN+rVV10's bare surface energies, as means over Wulff shapes, against 17 measured on oxides, nearly all by calorimetry on powders: 28% off on average (our mark is 25%), and 7 are too large in size; the changes between them are 79% off (mark 50%), and 37 of 49 go the right way. This missed our marks. The measurements disagree too: monoclinic ZrO2 has 3.45 J/m² by its heat of solution (Radha et al., 2009), and 1.93 by that of adsorbing water (Drazin and Castro, 2015). r²SCAN+rVV10's shifts of the outer atoms, against 18 from diffraction on TiO2, Al2O3, MgO and ZnO: 64% off on average (our mark is 40%), and 12 are too large in size; 16 of 18 have the right sign. This missed our marks. A search with twice the effort, from another seed, found a lower form, by over 0.02 J/m², in 0 of 40 bare films that keep their phase. The largest gain was 0.00 J/m², or 0% of their mean surface energy. The records give the forms so found, but a film with no such start may have missed as much."], "members": [{"member": "at its crystal's own lattice", "r²SCAN+rVV10": 399.4, "r²SCAN": 377.2, "PBEsol": 351.3, "LDA": 371.3, "one-shot HSE06": 364.9}, {"member": "with its lattice free", "note": "It has left its phase, as it was cut.", "r²SCAN+rVV10": 309.9, "r²SCAN": 277.5, "PBEsol": 252.2, "LDA": 281.1, "one-shot HSE06": 254.0}], "agreement": {"margin": 3.0, "all methods": {"on_each_member's_sign": {"agree": 2, "disagree": 0}, "on_each_pair's_order": {"agree": 1, "disagree": 0}}, "r²SCAN against r²SCAN+rVV10": {"on_each_member's_sign": {"agree": 2, "disagree": 0}, "on_each_pair's_order": {"agree": 1, "disagree": 0}, "mean_difference": -27.3, "mean_absolute_difference_as_percent_of_the_mean_size": 7.7, "mean_absolute_difference_in_changes_between_members_as_percent_of_their_mean_size": 11.4}, "PBEsol against r²SCAN+rVV10": {"on_each_member's_sign": {"agree": 2, "disagree": 0}, "on_each_pair's_order": {"agree": 1, "disagree": 0}, "mean_difference": -52.9, "mean_absolute_difference_as_percent_of_the_mean_size": 14.9, "mean_absolute_difference_in_changes_between_members_as_percent_of_their_mean_size": 10.7}, "LDA against r²SCAN+rVV10": {"on_each_member's_sign": {"agree": 2, "disagree": 0}, "on_each_pair's_order": {"agree": 1, "disagree": 0}, "mean_difference": -28.4, "mean_absolute_difference_as_percent_of_the_mean_size": 8.0, "mean_absolute_difference_in_changes_between_members_as_percent_of_their_mean_size": 0.8}, "one-shot HSE06 against r²SCAN+rVV10": {"on_each_member's_sign": {"agree": 2, "disagree": 0}, "on_each_pair's_order": {"agree": 1, "disagree": 0}, "mean_difference": -45.2, "mean_absolute_difference_as_percent_of_the_mean_size": 12.7, "mean_absolute_difference_in_changes_between_members_as_percent_of_their_mean_size": 23.9}}}, {"quantity": "the film's gap, in eV", "methods_and_checks": ["Single points, in VASP unless another code is named, on r²SCAN+rVV10 structures that the learned potential PET-MAD searched, at 0 K with static nuclei. One-shot HSE06 is HSE06's energy and levels on r²SCAN+rVV10's orbitals, without self-consistency. The crystals' ionisation energies in HSE06, one-shot or self-consistent, against 9 from photoemission on oxides and GaN: 7% off on average (our mark is 10%), and 3 are too large in size; the changes between them are 71% off (mark 50%), and 24 of 27 go the right way. This missed our marks. A search with twice the effort, from another seed, found a lower form, by over 0.02 J/m², in 0 of 40 bare films that keep their phase. The largest gain was 0.00 J/m², or 0% of their mean surface energy. The records give the forms so found, but a film with no such start may have missed as much. One-shot gaps are wider than self-consistent ones by 10% in TiO2, 32% in CeO2, and within 5% of them in our other compounds that had both."], "members": [{"member": "at its crystal's own lattice", "r²SCAN+rVV10": 4.74, "one-shot HSE06": 5.95}, {"member": "with its lattice free", "note": "It has left its phase, as it was cut.", "r²SCAN+rVV10": 4.79, "one-shot HSE06": 5.99}], "agreement": {"margin": 0.05, "one-shot HSE06 against r²SCAN+rVV10": {"on_each_member's_sign": {"agree": 2, "disagree": 0}, "on_each_pair's_order": {"agree": 0, "disagree": 0, "too_close_to_tell": 1}, "mean_difference": 1.21, "mean_absolute_difference_as_percent_of_the_mean_size": 25.3, "mean_absolute_difference_in_changes_between_members_as_percent_of_their_mean_size": null}}}]}